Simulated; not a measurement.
{"title": "The residual resistivity of Al3Nb (D022) with Nb on sites of Al, 6.2 for each 100 of all its sites, which is 8% of its Al sites", "composition, at.%": {"Al": 68.8, "Nb": 31.2}, "the perfect crystal": "Al3Nb (D022), I4/mmm (139)", "series": ["The residual resistivity of Al3Nb (D022) with Nb on sites of Al", "The residual resistivity of Al3Nb (D022) with defects, about 6 for each 100 of all the crystal's sites", "The residual resistivity of aluminides with the other element on sites of Al, about 6 for each 100 of all the crystal's sites"], "method": "The Kubo–Greenwood formula, summed by our own script on the levels and velocities of plane-wave PAW DFT in VASP 6.6.1, in r²SCAN, PBEsol and LDA, all on structures that PBEsol relaxed at 400 eV on 2×2×2 k-points. Each method has one self-consistent run on each cell, on 8 other inequivalent k-points, at 400 eV, with a Gaussian smearing of 0.1 eV and the PBE PAW datasets Al and Nb_pv. The runs have no spin, and no moments were tried. A periodic cell conducts perfectly by itself, so each one's conductivity, as a mean over directions, was summed with an added scattering rate η of 0.1 to 0.5 eV (a Lorentzian's half width), and fitted to 1/(ρ + aη) + cη. The result is the cells' mean ρ, and the extrapolation is our own. The atoms are at rest, so it leaves out phonons, as well as grain boundaries, surfaces, spin–orbit coupling and localisation beyond the cell.", "structures found by": "Three supercells of different shapes each had 144 Al and 48 Nb sites. In each, 12 random Al atoms were replaced by Nb. Each cell was shaken and relaxed on the learned potential PET-MAD, and PBEsol then relaxed its atoms and its cell. The disorder is frozen in, and wasn't annealed. We didn't calculate whether the crystal would hold so much, or would hold it in this form, so a real film may instead have other defects, clusters or a second phase.", "our tests": "We compared about 680 of our results with about 3 defects for each 100 sites, in PBEsol, with the dilute limit by another method and program, which they needn't match exactly. In hosts with ample carriers, about 530 defects with no spin gave a median of 0.99 times that limit, with four fifths between 0.78 and 1.22 times, and all between 0.3 and 2.5. Another 70 weak scatterers, whose limit is under 5 µΩ·cm, gave 0.8 to 2.3 times, and 34 that were run with spin 0.2 to 1.9. In semimetals and other hosts with few carriers, 46 gave 0.1 to 3.3 times. That leaves out the cases that we call unresolved and ten whose guests lay in another place, and no larger amount was compared. The functionals share these errors, so their spread is no bound on them.", "lab check": "This method narrowly passed its lab check on crystals. r²SCAN (or PBEsol, for three with moments) was off by a factor of 1.32 on average, where our limit for passing is 1.35, against the measured residual resistivities of 21 crystals with 2 to 26% of vacancies or solutes. It gave 0.6 to 1.3 times the measured value, but 3.5 times for one nitride whose perfect crystal is unstable. It put in the right order all ten pairs that differ only in amount, and whose measured values differ by over 20%. None had interstitials or exchanged atoms, and none was of NiAl, TiN, Ru, Mo, Rh or Ir.", "doubts": ["Some of these results are doubtful; see the notes after them."], "results": {"r²SCAN": {"the residual resistivity, in µΩ·cm": 352, "the same from each cell alone, µΩ·cm": [334, 383, 340], "the same from η of 0.2 to 0.6 eV, µΩ·cm": 350, "the same for the perfect crystal, which should give zero, µΩ·cm": 36.5, "states at the Fermi level, per eV and atom": 0.29, "the perfect crystal's states there": 0.14}, "PBEsol": {"the residual resistivity, in µΩ·cm": 327, "the same from each cell alone, µΩ·cm": [315, 348, 319], "the same from η of 0.2 to 0.6 eV, µΩ·cm": 325, "the same for the perfect crystal, which should give zero, µΩ·cm": 58.0, "states at the Fermi level, per eV and atom": 0.33, "the perfect crystal's states there": 0.15}, "LDA": {"the residual resistivity, in µΩ·cm": 326, "the same from each cell alone, µΩ·cm": [314, 346, 318], "the same from η of 0.2 to 0.6 eV, µΩ·cm": 324, "the same for the perfect crystal, which should give zero, µΩ·cm": 56.7, "states at the Fermi level, per eV and atom": 0.33, "the perfect crystal's states there": 0.15}}, "the methods' range, as % of their mean": 8, "the resistivity over the number of defects for each 100 of all the sites, µΩ·cm": {"r²SCAN": 56, "PBEsol": 52, "LDA": 52}, "each element's rough share of the states at the Fermi level within the atoms' spheres, in r²SCAN, %": {"Al": 10, "Nb": 90}, "the relaxed cells, in PBEsol": {"density, g/cm³": 4.93, "the perfect crystal's density, g/cm³": 4.6, "swelling over the perfect crystal with as many sites, % by volume (unsure by 0.5 points or more)": 2.3, "the largest principal strain of any cell against the perfect crystal, at equal volumes, % (unsure by up to 2 points)": 0.9, "rms move of the atoms from their sites, Å": 0.06, "shortest and typical distance from an atom of the first element to the nearest of the second, Å": {"Nb–Nb": [2.57, 2.86], "Nb–Al": [2.65, 2.71], "Al–Al": [2.66, 2.72]}}, "the first cell": {"vectors, Å": [[-7.743, 7.727, -8.552], [3.89, 11.603, 8.546], [11.641, 3.885, -8.556]], "atoms, Å": [["Al", 3.92, 11.62, -12.83], ["Al", -5.84, 7.71, -6.4], ["Al", 11.63, 5.83, -6.44], ["Al", -1.93, 9.65, -8.58], ["Al", 5.76, 3.9, -2.17], ["Al", -3.85, 7.74, -4.32], ["Al", -1.91, 7.74, -6.46], ["Al", 9.72, 9.7, -8.57], ["Al", 0.0, 5.79, -2.16], ["Al", -1.92, 7.72, -2.16], ["Al", 0.02, 7.73, -4.32], ["Al", 1.98, 7.78, -6.45], ["Al", 0.03, 9.67, -6.45], ["Al", 1.98, 9.71, -8.62], ["Al", 3.9, 9.73, -10.67], ["Al", 1.99, 11.66, -10.73], ["Al", 3.9, 15.48, -12.83], ["Al", 1.88, 3.91, 2.15], ["Al", 11.63, 9.69, -6.41], ["Al", 1.91, 5.81, 0.0], ["Al", 3.86, 5.81, -2.12], ["Al", 1.94, 7.72, -2.15], ["Al", 3.87, 7.76, -4.28], ["Al", 5.84, 7.78, -6.38], ["Al", 3.91, 9.73, -6.4], ["Al", 5.87, 9.71, -8.57], ["Al", 7.82, 9.71, -10.71], ["Al", 5.89, 11.64, -10.67], ["Al", -3.86, 11.6, -4.28], ["Al", -1.89, 11.61, -6.43], ["Al", -3.88, 13.5, -6.37], ["Al", 5.8, 5.8, -0.01], ["Al", 7.76, 5.84, -2.19], ["Al", 5.8, 7.74, -2.12], ["Al", 7.79, 7.75, -4.28], ["Al", 9.72, 7.76, -6.43], ["Al", 7.79, 9.71, -6.41], ["Al", 1.95, 13.52, -8.52], ["Al", 3.91, 13.55, -10.71], ["Al", 1.96, 15.45, -10.69], ["Al", -1.9, 9.66, -0.02], ["Al", 0.02, 9.66, -2.16], ["Al", -1.91, 11.59, -2.15], ["Al", 0.02, 11.57, -4.31], ["Al", 1.92, 11.56, -6.43], ["Al", 0.01, 13.52, -6.45], ["Al", 11.65, 11.62, -4.26], ["Al", 1.9, 7.73, 2.17], ["Al", 0.01, 9.67, 2.13], ["Al", 1.93, 9.65, -0.01], ["Al", 3.85, 9.63, -2.14], ["Al", 1.95, 11.59, -2.16], ["Al", 3.91, 11.63, -4.25], ["Al", 5.89, 11.6, -6.42], ["Al", 5.87, 13.56, -8.48], ["Al", 7.81, 13.55, -10.67], ["Al", 5.87, 15.45, -10.66], ["Al", -3.85, 13.52, -2.15], ["Al", 13.57, 11.63, -2.13], ["Al", -1.91, 15.45, -6.4], ["Al", 3.88, 9.67, 2.16], ["Al", 5.79, 9.63, -0.05], ["Al", 7.8, 9.65, -2.15], ["Al", 7.79, 11.61, -4.22], ["Al", 9.73, 11.62, -6.41], ["Al", 7.83, 13.54, -6.43], ["Al", 0.0, 15.47, -4.28], ["Al", 1.93, 15.47, -6.44], ["Al", 7.72, 9.64, 2.12], ["Al", 1.95, 17.39, -8.51], ["Al", 3.86, 17.39, -10.65], ["Al", 9.71, 11.62, -2.17], ["Al", -1.92, 13.52, -0.01], ["Al", 0.02, 13.52, -2.15], ["Al", -1.9, 15.46, -2.16], ["Al", 11.65, 15.49, -4.28], ["Al", 1.93, 11.6, 2.12], ["Al", 0.02, 13.54, 2.12], ["Al", 1.95, 13.53, -0.02], ["Al", 3.88, 13.55, -2.14], ["Al", 1.97, 15.46, -2.13], ["Al", 3.9, 15.47, -4.32], ["Al", 5.85, 15.46, -6.43], ["Al", 3.87, 17.42, -6.42], ["Al", 5.84, 21.28, -8.54], ["Al", 3.88, 9.68, 6.4], ["Al", 13.58, 15.48, -2.14], ["Al", 3.86, 11.58, 4.26], ["Al", 5.81, 11.58, 2.15], ["Al", 3.88, 13.5, 2.12], ["Al", 5.88, 13.51, 0.0], ["Al", 7.79, 13.56, -2.16], ["Al", 5.84, 15.48, -2.16], ["Al", 7.8, 15.49, -4.27], ["Al", 9.74, 15.48, -6.42], ["Al", 7.8, 17.42, -6.45], ["Al", -1.93, 17.4, 0.01], ["Al", -0.02, 17.42, -2.11], ["Al", 5.79, 11.62, 6.42], ["Al", 7.75, 11.62, 4.26], ["Al", 9.68, 13.57, 0.08], ["Al", 11.63, 13.57, -2.13], ["Al", 9.73, 15.47, -2.11], ["Al", 3.88, 19.37, -4.29], ["Al", 5.84, 19.36, -6.43], ["Al", 3.89, 21.28, -6.39], ["Al", 7.78, 7.74, -12.79], ["Al", 1.95, 15.44, 2.12], ["Al", -3.88, 5.77, -6.42], ["Al", 3.94, 17.43, -2.15], ["Al", 1.94, 19.36, -2.09], ["Al", 9.71, 5.82, -8.58], ["Al", -0.03, 1.94, -2.14], ["Al", -1.92, 3.87, -2.18], ["Al", 0.01, 3.86, -4.35], ["Al", 0.06, 5.79, -6.46], ["Al", 2.0, 5.81, -8.52], ["Al", 7.76, 17.4, -2.15], ["Al", 2.0, 7.73, -10.73], ["Al", 7.8, 19.32, -4.25], ["Al", 9.73, 19.34, -6.44], ["Al", 7.79, 21.26, -6.42], ["Al", 1.89, 1.96, 0.03], ["Al", 3.83, 1.95, -2.12], ["Al", 1.9, 3.86, -2.13], ["Al", 3.86, 3.87, -4.3], ["Al", 5.8, 3.91, -6.38], ["Al", 3.92, 5.85, -6.42], ["Al", 5.87, 5.85, -8.56], ["Al", 11.69, 17.39, -2.15], ["Al", 1.98, 11.62, -14.97], ["Al", 7.76, 5.83, -6.39], ["Nb", 15.5, 15.47, 0.0], ["Nb", 0.03, 9.7, -10.74], ["Nb", -1.96, 9.69, -12.76], ["Nb", -3.88, 9.7, -6.43], ["Nb", -3.96, 7.76, -8.49], ["Nb", -1.91, 5.8, -4.32], ["Nb", 0.11, 7.77, -8.6], ["Nb", 2.04, 9.65, -12.83], ["Nb", -0.03, 3.89, -0.02], ["Nb", 1.95, 5.8, -4.3], ["Nb", 3.94, 7.79, -8.57], ["Nb", 5.85, 9.67, -12.8], ["Nb", 3.84, 3.9, 0.05], ["Nb", 5.78, 5.89, -4.25], ["Nb", 7.78, 7.77, -8.58], ["Nb", 9.77, 5.87, -4.3], ["Nb", -1.92, 9.65, -4.33], ["Nb", 0.01, 11.61, -8.62], ["Nb", 0.02, 7.73, -0.01], ["Nb", 1.94, 9.65, -4.29], ["Nb", 3.88, 13.49, -6.39], ["Nb", 3.93, 11.64, -8.54], ["Nb", 5.85, 13.56, -12.84], ["Nb", 5.84, 17.4, -8.54], ["Nb", 5.78, 17.38, -12.78], ["Nb", -3.86, 15.45, -4.29], ["Nb", 3.85, 7.71, 0.06], ["Nb", 5.82, 11.6, -2.13], ["Nb", 5.84, 9.67, -4.24], ["Nb", 7.82, 11.63, -8.56], ["Nb", -0.01, 15.42, -8.57], ["Nb", 9.73, 9.68, -4.29], ["Nb", -1.87, 13.48, -4.28], ["Nb", 0.02, 11.6, -0.02], ["Nb", 1.91, 13.54, -4.31], ["Nb", 3.85, 15.41, -8.53], ["Nb", 1.9, 9.7, 4.28], ["Nb", 3.85, 11.55, -0.03], ["Nb", 5.88, 13.57, -4.31], ["Nb", 7.85, 15.45, -8.56], ["Nb", -1.89, 17.41, -4.25], ["Nb", 9.61, 11.64, 2.16], ["Nb", 7.75, 13.53, 2.14], ["Nb", 7.74, 11.53, -0.07], ["Nb", 9.74, 13.56, -4.29], ["Nb", 11.59, 11.67, 0.01], ["Nb", -0.03, 15.42, -0.02], ["Nb", 1.96, 17.4, -0.03], ["Nb", 1.94, 17.39, -4.25], ["Nb", 1.94, 13.53, 4.26], ["Nb", 5.95, 15.36, 2.11], ["Nb", 3.95, 15.44, 0.01], ["Nb", 5.85, 17.41, -4.32], ["Nb", 7.82, 19.38, -8.58], ["Nb", 5.75, 13.5, 4.32], ["Nb", 7.84, 15.56, -0.04], ["Nb", 5.84, 7.76, -10.69], ["Nb", 9.72, 17.42, -4.27], ["Nb", 7.78, 3.9, -4.29], ["Nb", 11.67, 15.5, 0.02]]}, "notes_on_the_results": {"doubts": ["Above about 300 µΩ·cm, localisation and the functionals' too small gaps matter, so the true value may be far higher.", "The perfect crystal should give zero, but gives 37 µΩ·cm in r²SCAN, 58 µΩ·cm in PBEsol and 57 µΩ·cm in LDA, as the fit can take low transitions between a crystal's own bands for scattering. But these cells' spectrum in PBEsol is flat on average up to 0.3 eV, and each method's value is within 10% of what its lowest 0.05 eV gives with no fit, so the fit probably doesn't err so here.", "The perfect crystal has few or slow carriers, which so few k-points sample poorly, so with few or weak defects the value may be off severalfold."]}, "run_times": ["relaxations with the learned potential PET-MAD, and not DFT, 4 runs (192 atoms): 21 to 26 s each on 4 vCPUs (Intel Xeon).", "PBEsol relaxation, in VASP, 4 runs (192 atoms): 387 to 1,581 s each on 32 vCPUs (AMD EPYC, Intel Xeon).", "r²SCAN single point with optical matrix elements, in VASP, 6 runs (192 atoms): 1,126 to 3,126 s each on 32 vCPUs (AMD EPYC, Intel Xeon).", "PBEsol single point with optical matrix elements, in VASP, 6 runs (192 atoms): 732 to 1,410 s each on 32 vCPUs (AMD EPYC, Intel Xeon).", "LDA single point with optical matrix elements, in VASP, 6 runs (192 atoms): 772 to 2,314 s each on 32 vCPUs (AMD EPYC, Intel Xeon)."]}